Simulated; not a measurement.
{"formula": "CsCaAlF6", "space_group": "Imma", "property": "band gap", "method": {"name": "HSE06, without phonons or spin–orbit coupling, but for the values that name the coupling", "program": "dft"}, "notes": ["Coordinates of k are in the reciprocal axes of the conventional cell."], "values": {"band_gap_eV": 9.14, "gap_type": "indirect", "valence_top_at": "zone-boundary point k = (0, 0, 1)", "conduction_bottom_at": "Γ", "least_direct_gap_eV": 9.26, "least_direct_gap_at": "Γ", "band_gap_with_spin_orbit_eV": 9.14}, "structure": {"cell": {"a": 7.275, "b": 7.8, "c": 10.24}, "sites": [["Cs", "4e", 0, 0.25, 0.604], ["Ca", "4a", 0, 0, 0], ["Al", "4c", 0.25, 0.25, 0.25], ["F", "4e", 0, 0.25, 0.2588], ["F", "4e", 0, 0.25, 0.8983], ["F", "16j", 0.2405, 0.0875, 0.1258]], "relaxed_in": "r²SCAN", "starting_structure": "a calculated one from the Alexandria database"}, "ground_state": {"method": "r²SCAN", "program": "dft", "energy_above_hull_meV_per_atom": 0, "band_gap_eV": 7.83, "magnetic_order": "none"}, "notes_on_the_results": {"notes": ["Spin–orbit coupling doesn't change the gap in r²SCAN on this structure, and so is taken not to change HSE06's."], "on_the_method": {"known_error": "In our tests on 19 halides to which it gave over 6 eV, HSE06 was 2 eV narrower than the measured gap on average."}}, "run_times": {"this_property": ["HSE06 single point with band energies (18 atoms, 3×3×3 k-mesh, bands at 6 k-points): 17 s on 16 vCPUs (Intel Xeon).", "r²SCAN+SOC single point with band energies (18 atoms, 45 k-points, with a search for the band edges over many further k-points): 29 s on 16 vCPUs (Intel Xeon).", "Together these used 12 vCPU-minutes.", "Of these, the runs added for a study of the band edges with spin–orbit coupling (methods run: r²SCAN+SOC) used 7.7 vCPU-minutes.", "A calculation may also rest on runs that weren't added for it."]}}